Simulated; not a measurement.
{"formula": "Ba5La3Se8", "space_group": "R-3m", "property": "plasma frequency and Fermi velocity", "method": {"name": "r²SCAN+rVV10", "program": "The DFT code and BoltzTraP2 26.3.1", "known_error": "In our tests on 28 metals, its plasma frequencies missed the measured ones by 13% in the median and were mostly too high, most of all in the magnets Fe and FeSn, at 1.7 and 2.6 times the measured."}, "notes": ["BoltzTraP2 interpolated the bands from 344 irreducible k-points. The sums over the Fermi surface are at 300 K, without spin–orbit coupling. The plasma frequency is Drude's, unscreened. All electrons are taken to have one mean free path λ, which isn't calculated. Correlations that make electrons heavier are left out."], "values": {"plasma_frequency_eV": 3.45, "rms_fermi_velocity_1e5_m_per_s": 6.46, "resistivity_times_mean_free_path_1e-16_ohm_m2": 27.4, "lowest_plasma_frequency_eV": 3.45, "highest_plasma_frequency_eV": 3.46, "resistivity_times_mean_free_path_along_best_axis_1e-16_ohm_m2": 27.2, "resistivity_times_mean_free_path_along_worst_axis_1e-16_ohm_m2": 27.5}, "structure": {"cell": {"a": 8.978, "c": 22.293}, "sites": [["Ba", "3a", 0, 0, 0], ["Ba", "3b", 0, 0, 0.5], ["Ba", "9d", 0.5, 0, 0.5], ["La", "9e", 0.5, 0, 0], ["Se", "6c", 0, 0, 0.2574], ["Se", "18h", 0.1609, 0.8391, 0.589]], "relaxed_in": "r²SCAN+rVV10", "starting_structure": "a calculated one from the Alexandria database"}, "ground_state": {"method": "r²SCAN+rVV10", "program": "dft", "energy_above_hull_meV_per_atom": 33, "magnetic_order": "none"}, "notes_on_the_results": {"notes": ["The plasma frequency is 3.45 eV in the ab plane and 3.46 along c, with a root mean square of 3.45. On their own k-mesh, these sums have 0.35 states per eV and atom at the Fermi level.", "The resistivity times λ is 27.5 × 10⁻¹⁶ Ω m² in the ab plane and 27.2 along c, with a harmonic mean of 27.4."]}, "run_times": {"this_property": ["r²SCAN+rVV10 single point with band energies, 7 runs (16 atoms, 108 k-points): from 8 s (bands at 28 k-points) to 88 s (bands at 320 k-points) on 16 vCPUs, summing to 4.4 min.", "BoltzTraP2, band interpolation and Boltzmann transport, 4 runs (16 atoms): from 4 s (6 bands, 28 irreducible k-points) to 5 s (6 bands, 344 irreducible k-points) on 4 vCPUs (AMD EPYC), summing to 17 s.", "Together these used 72 vCPU-minutes."]}}